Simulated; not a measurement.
{"formula": "Y4Co2InGe4", "space_group": "C2/m", "property": "surface energy and work function", "of": {"face": "(1 0 0)", "termination": "half a plane of In, with Ge at 0.99 Å beneath it as cut"}, "method": {"name": "r²SCAN on a slab", "program": "dft", "known_error": "In our r²SCAN tests on four faces of Fe and Ni, work functions were 0.25 to 1.0 eV too low, and Fe's mean surface energy matched measurement; other magnets' are untested."}, "notes": ["The slab was started in the crystal's magnetic order, and no other was tried at the face.", "The surface stress is rough: in our test on one face of a metal, it went from 0.8 to 1.9 N/m with the mesh and the thickness.", "The moments are sizes, for each element's outermost atoms, however deep those lie. Each is within a sphere whose radius is about 0.4 of its atom's shortest bond, so a change in that bond at the face changes the value by that alone.", "The cut leaves half of one plane on each side, and a face that ends in a whole plane can have very different values.", "The slab is bare and stoichiometric. A learned potential (PET-OMat) chose its cut and starting positions, from which r²SCAN relaxed it. A reconstruction may have been missed, and no other thickness was tried.", "The remaining notes are on the crystal's structure and ground state.", "r²SCAN can give a metal moments that are too large, or that the real one lacks, and can choose the wrong order."], "values": {"surface_energy_J_per_m2": 1.19, "work_function_eV": 3.95, "tensile_surface_stress_averaged_over_directions_N_per_m": 0.3, "outer_atoms_move_out_from_slab_middle_A": {"In": -0.13}, "moment_within_spheres_of_topmost_atoms_μB": {"Co": 1.47}, "their_moment_within_spheres_in_the_crystal_μB": {"Co": 1.27}}, "structure": {"cell": {"a": 15.409, "b": 4.237, "c": 7.06, "beta": 108.38}, "sites": [["Y", "4i", 0.3468, 0, 0.0575], ["Y", "4i", 0.4079, 0, 0.6087], ["Co", "4i", 0.2196, 0, 0.6302], ["In", "2a", 0, 0, 0], ["Ge", "4i", 0.0679, 0, 0.6588], ["Ge", "4i", 0.2062, 0, 0.2704]], "relaxed_in": "r²SCAN", "starting_structure": "a calculated one from the Open Quantum Materials Database", "slab": {"atoms": 44, "thickness_A": 14.6, "surface_cell": {"a": 4.24, "b": 14.12, "gamma": 90.0}}}, "ground_state": {"method": "r²SCAN", "program": "dft", "energy_above_hull_meV_per_atom": 0, "magnetic_order": "antiferromagnetic"}, "notes_on_the_results": {"notes": ["The cut breaks 13.4 Y–Ge (3.19 Å), 13.4 Y–In (3.29 to 3.41 Å), 10.0 Y–Y (3.63 to 3.77 Å), 6.7 In–Ge (2.91 to 3.15 Å) and 3.3 Ge–Ge (2.54 Å) bonds per nm², for the two new faces together.", "Another cut of this face gives 1.2 J/m², as the mean of its two sides."]}, "run_times": {"this_property": ["The learned potential PET-OMat, first guess at the structure, which DFT may not use (22 atoms): 5 s on 4 vCPUs (AMD EPYC).", "The learned potential PET-OMat, screening and relaxations of candidate slabs, 4 runs: from 9 s (at most 104 atoms) to 5.7 min (at most 96 atoms, 14 faces) on 16 vCPUs, summing to 7.0 min.", "r²SCAN relaxation in a fixed cell, 4 runs (spin-polarised, cell with vacuum): from 2.8 min (22 atoms, 54 k-points, 5 steps) to 7.1 min (66 atoms, 18 k-points, 6 steps) on 16 vCPUs (Intel Xeon), summing to 21 min.", "r²SCAN single point, 8 runs (spin-polarised): from 83 s (44 atoms, 260 k-points) to 9.3 min (66 atoms, 32 k-points, cell with vacuum) on 16 vCPUs, summing to 35 min.", "Together these used 17 vCPU-hours.", "These runs were for 4 cuts of its faces together."]}}